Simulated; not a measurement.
{"formula": "Fe3Si", "space_group": "Fm-3m", "property": "magnetic ground state among collinear orders", "method": {"name": "r²SCAN", "program": "dft", "known_error": "On metals of V to Ni other than oxides and halides in our tests, it told rightly whether a magnet has a net moment or is an antiferromagnet in 82 of 96, made strong magnets' net moments 14% too large on average, and gave moments to 13 of 22 that have no magnetic order."}, "notes": ["The moments are spins alone, and a site's is that within a sphere whose radius is about 0.4 of its atom's shortest bond.", "A label such as Fe1 counts that element's sites, in the structure's order.", "Moments that are too large can reverse the polarisation's sign, as they do in iron.", "A real form can lie above another if it is made at high pressure or temperature. DFT can also misrank two forms, as r²SCAN puts rutile above anatase, and hcp Co above bcc.", "r²SCAN puts the magnetic metals Cr, Fe and Co too low in energy beside many of their compounds, so one that has been made can seem unstable, most of all where that element is among its competing phases.", "In our tests r²SCAN made most magnetic metals' net moments too large, a few by over half. A weak moment can be several times too large, and even a large one may not be real."], "caution": "Some of these results are doubtful; see the notes after them.", "values": {"magnetic_order": "ferromagnetic", "kind_of_order_is_decided_in_this_method": true, "net_moment_μB_per_formula_unit": 6.55, "magnetisation_T": 1.72, "site_moments_μB": {"Fe1": 2.65, "Fe2": 2.14, "Si": -0.09}, "spin_polarisation_at_fermi_level_percent": -40, "list_of_orders": [{"order": "parallel spins", "energy_meV_per_magnetic_atom": 0}, {"order": "spins opposed in 1/4 of the Fe1–Fe2 pairs at 2.44 Å and 1/3 of the Fe2–Fe2 pairs at 2.81 Å", "energy_meV_per_magnetic_atom": 80}, {"order": "spins opposed in 1/4 of the Fe1–Fe2 pairs at 2.44 Å and half of the Fe2–Fe2 pairs at 2.81 Å", "energy_meV_per_magnetic_atom": 85}, {"order": "spins opposed in all of the Fe1–Fe2 pairs at 2.44 Å and none of the Fe2–Fe2 pairs at 2.81 Å (1.7 to 2.1 μB on Fe)", "energy_meV_per_magnetic_atom": 418}]}, "measured": ["The measured magnetic order is ferromagnetic, at 300 K, by magnetometry, on a polycrystal (Wang et al., arXiv:2405.01800, 2024).", "The measured net moment is about 4.8 μB per formula unit (quoted by Ležaić et al., arXiv:1012.3463, 2010).", "The measured ordered moment of its Fe atoms is 2.2 μB, the larger of two, with eight Fe neighbours (quoted by Karel et al., Physical Review B, 2015).", "A real order can be non-collinear, or repeat over a longer distance than any of the few arrangements that are calculated.", "A measured moment includes the orbital part, which a calculation without spin–orbit coupling leaves out.", "An ordered moment that is measured by neutrons includes the orbital part, and in an antiferromagnet is lowered by zero-point fluctuations of the spins, while a calculated one is the spin within a sphere.", "Measured: saturation magnetisation 1.24 T.", "Measured: saturation moment per atom 1.2 μB (saturation magnetization).", "Measured: saturation moment per atom 1.15 μB (D0_3, polycrystal, 300 K, MPMS magnetometry)."], "structure": {"cell": {"a": 5.621}, "sites": [["Fe", "4a", 0, 0, 0], ["Fe", "8c", 0.25, 0.25, 0.25], ["Si", "4b", 0.5, 0.5, 0.5]], "relaxed_in": "r²SCAN", "starting_structure": "a measured one from the Crystallography Open Database"}, "ground_state": {"method": "r²SCAN", "program": "dft", "energy_above_hull_meV_per_atom": 15}, "notes_on_the_results": {"notes": ["By their coarse meshes of k-points, the list's energies can be several meV off.", "The polarisation is averaged over about 0.1 eV, and is negative since it favours the minority spin.", "The crystal lies 15 meV per atom above another structure of this formula, one from our own calculations in space group Pm-3n.", "This is the lowest state found from 14 collinear starts. The list's distances and energies, per Fe, are from rougher runs with fewer k-points, on the structure relaxed from parallel spins. With the two compared states relaxed and with the full k-points, the best other state of short period lies 80 meV per Fe higher. An order that turns over less often, as with two layers up and two down, lies closer to parallel spins, at +60 meV per Fe with the full k-points, but isn't counted as the best other state. The list leaves out further states, from +151 up."]}}